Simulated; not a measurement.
{"formula": "PdSbSe4", "space_group": "C2/m", "property": "plasma frequency and Fermi velocity", "method": {"name": "r²SCAN+rVV10", "program": "The DFT code and BoltzTraP2 26.3.1", "known_error": "In our tests on 28 metals, its plasma frequencies missed the measured ones by 13% in the median and were mostly too high, most of all in the magnets Fe and FeSn, at 1.7 and 2.6 times the measured."}, "notes": ["BoltzTraP2 interpolated the bands from 431 irreducible k-points. The sums over the Fermi surface are at 300 K, without spin–orbit coupling. The plasma frequency is Drude's, unscreened. All electrons are taken to have one mean free path λ, which isn't calculated. Correlations that make electrons heavier are left out."], "structure": {"cell": {"a": 11.895, "b": 3.764, "c": 6.441, "beta": 100.46}, "sites": [["Pd", "2a", 0, 0, 0], ["Sb", "2d", 0, 0.5, 0.5], ["Se", "4i", 0.1333, 0, 0.3523], ["Se", "4i", 0.3761, 0, 0.1004]], "relaxed_in": "r²SCAN+rVV10", "starting_structure": "a calculated one from the Alexandria database"}, "values": {"plasma_frequency_eV": 2.55, "rms_fermi_velocity_1e5_m_per_s": 3.04, "resistivity_times_mean_free_path_1e-16_ohm_m2": 24.1, "lowest_plasma_frequency_eV": 2.21, "highest_plasma_frequency_eV": 2.74, "resistivity_times_mean_free_path_along_best_axis_1e-16_ohm_m2": 20.7, "resistivity_times_mean_free_path_along_worst_axis_1e-16_ohm_m2": 31.5}, "ground_state": {"method": "r²SCAN+rVV10", "program": "dft", "energy_above_hull_meV_per_atom": 48, "magnetic_order": "none"}, "notes_on_the_results": {"notes": ["The plasma frequency is 2.74 eV along b, 2.66 at 16° from a and 2.21 at 16° from the normal to the ab plane, with a root mean square of 2.55. On their own k-mesh, these sums have 0.63 states per eV and atom at the Fermi level.", "The resistivity times λ is 20.7 × 10⁻¹⁶ Ω m² along b, 22.4 at 10° from a and 31.5 at 10° from the normal to the ab plane, with a harmonic mean of 24.1."]}, "run_times": {"this_property": ["r²SCAN+rVV10 single point with band energies, 3 runs (6 atoms, 384 k-points): from 9 s (bands at 164 k-points) to 11 s (bands at 320 k-points) on 16 vCPUs (AMD EPYC), summing to 31 s.", "BoltzTraP2, band interpolation and Boltzmann transport, 2 runs (6 atoms, 4 bands): 3 s (164 irreducible k-points) and 3 s (431 irreducible k-points) on 4 vCPUs (AMD EPYC).", "Together these used 8.7 vCPU-minutes."]}}